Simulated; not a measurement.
{"formula": "MnRh4AgGa2", "space_group": "P4/mmm", "property": "altermagnetism and spin splitting", "method": {"name": "r²SCAN", "program": "dft", "known_error": "Its classing of a given order agreed with a second analysis for all 137 antiferromagnets in our tests, so it is as sure as the calculated order and structure."}, "notes": ["In the calculated order, spins are opposed in half of the Mn–Mn pairs at 4.27 Å and in all at 6.04 Å. The real crystal's pattern can be another.", "The remaining notes are on the crystal's structure and ground state.", "r²SCAN can give a metal moments that are too large, or that the real one lacks, and can choose the wrong order."], "values": {"is_altermagnet": false, "largest_spin_moment_within_a_sphere_μB": 3.78}, "structure": {"cell": {"a": 4.268, "c": 6.182}, "sites": [["Mn", "1a", 0, 0, 0], ["Rh", "4i", 0, 0.5, 0.2384], ["Ag", "1d", 0.5, 0.5, 0.5], ["Ga", "1b", 0, 0, 0.5], ["Ga", "1c", 0.5, 0.5, 0]], "relaxed_in": "r²SCAN", "starting_structure": "a calculated one from the Open Quantum Materials Database"}, "ground_state": {"method": "r²SCAN", "program": "dft", "energy_above_hull_meV_per_atom": 104, "magnetic_order": "antiferromagnetic"}, "notes_on_the_results": {"notes": ["It isn't an altermagnet, since a translation takes one spin's atoms to the other's, which makes the two spins' bands the same at every k-point. None of the orders that were searched is one."]}}